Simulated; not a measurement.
{"formula": "KZnInSe3", "space_group": "P2_1/m", "property": "relaxed structure and formation energy", "method": {"name": "r²SCAN+rVV10", "program": "dft"}, "notes": ["A learned potential took the relaxation's first steps, and DFT finished it. No distortion of lower symmetry was looked for, except any that an order of spins or orbitals brings, so the crystal may be unstable against one.", "The hull is built from a list of measured and predicted phases of these elements, in the same method. Most of those were relaxed by a learned potential and then loosely by DFT, which in a few left the potential's cell as it was.", "A label such as Se1 counts that element's sites, in the structure's order.", "The formation energy is relative to bcc K, hcp Zn, fcc In and trigonal Se.", "Our list of phases has no other structure of this formula, so none was compared.", "The gap in r²SCAN+rVV10 is typically 20 to 30% too narrow, by our tests."], "values": {"formation_energy_eV_per_atom": -0.958, "energy_above_hull_meV_per_atom": 57, "cohesive_energy_eV_per_atom": 3.18, "band_gap_eV": 1.86, "gap_is_direct": false, "least_direct_gap_eV": 1.93, "density_g_per_cm3": 4.7, "volume_Å3_per_atom": 26.87, "magnetic_order": "none", "dimensions_of_bonding": 3, "is_polar": false, "nearest_neighbours_Å": {"Zn–Se": 2.44, "In–Se": 2.69, "K–Se": 3.3}, "neighbours": {"K": "7 Se at 3.30 to 3.46 Å", "Zn": "4 Se (1 at 2.44, 2 at 2.47 and 1 at 2.53 Å) and 2 Zn at 2.91 Å [ZnSe₄ tetrahedron]", "In": "6 Se (1 at 2.69, 4 at 2.74 and 1 at 3.21 Å)", "Se1": "1 Zn at 2.44 Å, 2 In at 2.74 Å and 3 K (2 at 3.41 and 1 at 3.46 Å)", "Se2": "3 In (1 at 2.69 and 2 at 2.74 Å) and 2 K at 3.30 Å", "Se3": "3 Zn (2 at 2.47 and 1 at 2.53 Å), 1 In at 3.21 Å and 2 K at 3.38 Å"}, "shortest_distances_of_other_pairs_Å": {"Zn–In": 3.53, "In–In": 3.73, "K–Zn": 3.83, "K–K": 3.96}, "lowest_mixture_of_other_formulas": [{"formula": "KInSe2", "space_group": "I4/mcm", "share_of_atoms": 0.667, "formation_energy_eV_per_atom": -1.109, "structure_is_by_analogy": true}, {"formula": "ZnSe", "space_group": "F-43m", "share_of_atoms": 0.333, "formation_energy_eV_per_atom": -0.828, "structure_is_from": "the Materials Project"}], "energy_above_that_mixture_meV_per_atom": 57}, "structure": {"cell": {"a": 8.866, "b": 3.962, "c": 9.57, "beta": 106.44}, "sites": [["K", "2e", 0.2039, 0.25, 0.2428], ["Zn", "2e", 0.0837, 0.25, 0.605], ["In", "2e", 0.6627, 0.25, 0.1218], ["Se", "2e", 0.1207, 0.25, 0.8675], ["Se", "2e", 0.531, 0.25, 0.8315], ["Se", "2e", 0.793, 0.25, 0.4708]], "relaxed_in": "r²SCAN+rVV10", "before_relaxation": {"source": "a calculated one from the Alexandria database", "space_group": "P2_1/m", "cell": {"a": 9.134, "b": 4.008, "c": 9.859, "beta": 106.29}, "sites": [["K", "2e", 0.2014, 0.25, 0.2411], ["Zn", "2e", 0.0854, 0.25, 0.6037], ["In", "2e", 0.6588, 0.25, 0.1174], ["Se", "2e", 0.1281, 0.25, 0.864], ["Se", "2e", 0.5308, 0.25, 0.8334], ["Se", "2e", 0.799, 0.25, 0.4772]]}}, "notes_on_the_results": {"notes": ["Through its 4 Se, Zn shares edges with 2 Zn and 2 In, and corners with 2 Zn (Zn–Se–Zn 107°) and 1 In. Through its 6 Se, In shares edges with 2 Zn and 4 In, and a corner with 1 Zn. That count leaves out K.", "The KInSe₂ in the mixture lies 14 meV per atom below a measured form, which is in space group C2/c (COD 1526917).", "No moments survive from a start with parallel spins.", "The band gap is indirect, from the zone-boundary point k = (0.5, 0, 0) to Γ. The least direct gap lies at Γ. Here k is in the reciprocal axes of the conventional cell."], "on_the_method": {"known_error": "On compounds with a large volume per atom in our tests, it missed measured formation enthalpies by 0.06 eV per atom and volumes by 1.7% on average. Its competing phases and elements may have used any of our builds. Put on one zero, their energies agreed within 0.13 meV per atom in nine of ten, but about one magnetic run in fifty ended in another state."}}, "run_times": {"relaxation_and_ground_state": ["The learned potential PET-MAD, first guess at the structure, which DFT may not use (12 atoms): 11 s on 4 vCPUs (AMD EPYC).", "r²SCAN+rVV10 single point (12 atoms, 30 k-points, spin-polarised): 48 s on 4 vCPUs (Intel Xeon).", "r²SCAN+rVV10 single point (12 atoms, 120 k-points): 11 s on 16 vCPUs (Intel Xeon).", "r²SCAN+rVV10 relaxation (12 atoms, 30 k-points, 7 steps): 12 s on 16 vCPUs (Intel Xeon).", "r²SCAN+rVV10 single point with band energies (12 atoms, 30 k-points, bands at 86 k-points): 38 s on 16 vCPUs (Intel Xeon).", "r²SCAN+rVV10 single point with band energies (12 atoms, 30 k-points, bands at 25 k-points): 36 s on 4 vCPUs (Intel Xeon).", "Together these used 23 vCPU-minutes."]}}